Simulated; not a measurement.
{"formula": "CsBi2", "space_group": "Fd-3m", "property": "sound speeds, the Debye temperature, and rough estimates of the thermal conductivity", "method": {"name": "Christoffel's equation for sound, starting from the crystal as relaxed in optB88-vdW", "program": "VASP 6.6.1", "run_in": "optB88-vdW", "by_quantity": ["Debye temperature, longitudinal speed of sound, transverse speed of sound: optB88-vdW, from the elastic constants"], "in_general": "The elastic constants, from strained cells in the ground state's own method, give the speeds and the Debye temperature. Cahill's model gives the conductivity of a glass, and Slack's formula a rough one for the crystal, with no scattering calculated and the anharmonicity guessed from Poisson's ratio. In our test on 51 measured crystals, with r²SCAN's elastic constants, Slack's was typically off by a factor of 2.6, either way. The ground state's own program gives the stresses. Our own scripts fit the elastic constants to them, and apply the published formulas."}, "values": {"longitudinal_sound_speed_of_a_polycrystal_in_km/s": 2.39, "shear_sound_speed_of_a_polycrystal_in_km/s": 1.19, "Debye_mean_of_the_sound_speeds_in_km/s": 1.33, "highest_sound_speed_in_any_direction_in_km/s": 2.47, "lowest_sound_speed_in_any_direction_in_km/s": 1.12, "acoustic_impedance_of_a_polycrystal_in_MRayl": 18.8, "Debye_temperature_from_the_elastic_constants_in_K": 117, "least_lattice_thermal_conductivity_at_300_K_by_Cahill's_model_in_W/(m_K)": 0.23, "lattice_thermal_conductivity_at_300_K_by_Slack's_formula_in_W/(m_K)": null}, "structure": {"origin_choice": 2, "cell": {"a": 9.76}, "sites": [["Cs", "8a", 0.125, 0.125, 0.125], ["Bi", "16d", 0.5, 0.5, 0.5]], "relaxed_in": "optB88-vdW", "starting_structure": "a calculated one from the Materials Project"}, "notes_on_the_results": {"notes": ["Sound, from the elastic constants by VASP's optB88-vdW: in a polycrystal 2.39 km/s lengthwise and 1.19 in shear, from a bulk modulus of 30.3 GPa, a shear modulus of 11.1 GPa and a density of 7.87 g/cm³. Its acoustic impedance is 18.8 MRayl.", "The three waves' speeds in km/s are 2.47, 1.12 and 1.12 along a. Over all directions they range from 1.12 to 2.47.", "Debye temperature: 117 K, from a mean speed of 1.33 km/s, which is over the single crystal's directions and weights the slowest waves most.", "Cahill's model gives 0.23 W/(m K) at 300 K for the conductivity that its lattice would have as a glass, which is roughly the least that it could have.", "In optB88-vdW it is a metal, whose electrons carry and scatter heat, so Slack's estimate is left out."]}, "run_times": {"this_calculation": ["The learned potential PET-OMat, finite-difference Hessian to precondition DFT's relaxation, 2 runs (6 atoms): 10 s each on 4 vCPUs (Intel Xeon).", "VASP, optB88-vdW relaxation in a fixed cell for the elastic constants, 2 runs (6 atoms, 10×10×10 k-mesh, 2 steps): 7.1 to 7.5 min each on 16 vCPUs (Intel Xeon).", "Together these used 3.9 vCPU-hours."]}}